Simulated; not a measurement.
{"series": "Adatoms on 4H-SiC(0001), with one H on each top Si atom", "what_changes": "the adatom", "about": "These values are gathered from the members' own records, and the series may have further members that aren't given here. A pair of members is compared in the methods that have both. The methods disagree on it if two put it in opposite orders, each by more than any stated margin, and it's otherwise too close to tell if one is within that margin. Signs are counted likewise. A percentage is null where the mean size is within the margin. Agreement between methods doesn't show that they're right.", "quantities": [{"quantity": "barrier for hopping, in the easiest direction, in eV", "methods_and_checks": ["Plane-wave PAW in the DFT code. Sites and paths were searched on a learned potential that was corrected to each member's first method, and were converged in every semilocal one, while any hybrid's values are single points. A barrier for hopping is the highest saddle on the lowest route that was found from the adatom's lowest site to a copy of it, less that site's energy. On flat faces, mostly of metals, r²SCAN+rVV10's barriers have a median error of 26% against 87 measurements, which misses our mark of 20%. Only 9 of them weren't on metals."], "members": [{"member": "Na", "note": "Its own record lists a doubt. Its lowest site leaves the surface's caps whole. One or two starts with the atom inside the surface's bonds to H gave no converged structure with such a bond open, which doesn't rule out a lower one.", "r²SCAN+rVV10": 0.039, "rev-vdW-DF2": 0.025, "PBEsol": 0.093, "HSE06": 0.016}, {"member": "Mg", "note": "Its own record lists a doubt, and the adatom is only metastable on the surface. The search's lowest site opens no bond of the surface's caps. A separate start, with the atom inside one of the surface's bonds to H, ended with one Si–H bond open, 0.16 eV lower in r²SCAN+rVV10. So any barriers are those of a metastable adatom (though in rev-vdW-DF2 the search's site stays the lower), and the barrier to that reaction wasn't calculated. Any adsorption energy in this series is that of the opened structure in r²SCAN+rVV10 and PBEsol, and otherwise the site's.", "r²SCAN+rVV10": 0.007, "rev-vdW-DF2": 0.007, "PBEsol": 0.007, "HSE06": 0.004}, {"member": "Al", "note": "Its own record lists a doubt, and the adatom is only metastable on the surface. The search's lowest site opens no bond of the surface's caps. A separate start, with the atom inside one of the surface's bonds to H, ended with one Si–H bond open, 0.71 eV lower in r²SCAN+rVV10. So any barriers are those of a metastable adatom, and the barrier to that reaction wasn't calculated. Any adsorption energy in this series is that of the opened structure.", "r²SCAN+rVV10": 0.023, "rev-vdW-DF2": 0.032, "PBEsol": 0.067, "HSE06": 0.009}, {"member": "Si", "note": "Its own record lists a doubt, and the adatom is only metastable on the surface. A rearranged structure has an adsorption energy of -2.92 eV in r²SCAN+rVV10. Its lowest site has opened a bond of the surface's caps.", "r²SCAN+rVV10": 1.249, "rev-vdW-DF2": 1.198, "PBEsol": 0.847, "HSE06": 1.258}, {"member": "V", "note": "Its own record lists a doubt, and the adatom is only metastable on the surface. The search's lowest site opens no bond of the surface's caps. A separate start, with the atom inside one of the surface's bonds to H, ended with one Si–H bond open, 0.45 eV lower in r²SCAN+rVV10. So any barriers are those of a metastable adatom, and the barrier to that reaction wasn't calculated. Any adsorption energy in this series is that of the opened structure.", "r²SCAN+rVV10": 0.147, "rev-vdW-DF2": 0.198, "PBEsol": 0.353, "HSE06": 0.115}, {"member": "Cr", "note": "Its own record lists a doubt, and the adatom is only metastable on the surface. The search's lowest site opens no bond of the surface's caps. A separate start, with the atom inside one of the surface's bonds to H, ended with one Si–H bond open, 0.12 eV lower in r²SCAN+rVV10. So any barriers are those of a metastable adatom, and the barrier to that reaction wasn't calculated. Any adsorption energy in this series is that of the opened structure.", "r²SCAN+rVV10": 0.032, "rev-vdW-DF2": 0.03, "PBEsol": 0.112}, {"member": "Fe", "note": "Its own record lists a doubt. The search's lowest site opens no bond of the surface's caps. A separate start, with the atom inside one of the surface's bonds to H, gives no value, as it stuck in a high minimum in r²SCAN+rVV10, from which rev-vdW-DF2 relaxed on to a lower structure or spin.", "r²SCAN+rVV10": 0.759, "rev-vdW-DF2": 0.739, "PBEsol": 0.948, "HSE06": 0.637}, {"member": "Co", "note": "Its own record lists a doubt. The search's lowest site opens no bond of the surface's caps. A separate start, with the atom inside one of the surface's bonds to H, ended with one Si–H bond open, 0.89 eV higher in r²SCAN+rVV10. That is only a local minimum, and other such structures, which can be far lower, weren't sought.", "r²SCAN+rVV10": 0.736, "rev-vdW-DF2": 0.654, "PBEsol": 0.908, "HSE06": 0.656}, {"member": "Ni", "note": "Its own record lists a doubt. The search's lowest site opens no bond of the surface's caps. A separate start, with the atom inside one of the surface's bonds to H, ended with one Si–H bond open, 1.57 eV higher in r²SCAN+rVV10. That is only a local minimum, and other such structures, which can be far lower, weren't sought.", "r²SCAN+rVV10": 0.553, "rev-vdW-DF2": 0.406, "PBEsol": 0.633, "HSE06": 0.417}, {"member": "Cu", "note": "Its own record lists a doubt, and the adatom is only metastable on the surface. The search's lowest site opens no bond of the surface's caps. A separate start, with the atom inside one of the surface's bonds to H, ended with one Si–H bond open, 0.08 eV lower in r²SCAN+rVV10. So any barriers are those of a metastable adatom (though in PBEsol the search's site stays the lower), and the barrier to that reaction wasn't calculated. Any adsorption energy in this series is that of the opened structure in r²SCAN+rVV10 and rev-vdW-DF2, and otherwise the site's.", "r²SCAN+rVV10": 0.052, "rev-vdW-DF2": 0.037, "PBEsol": 0.321, "HSE06": 0.018}, {"member": "Zn", "note": "Its own record lists a doubt, and the adatom is only metastable on the surface. The search's lowest site opens no bond of the surface's caps. A separate start, with the atom inside one of the surface's bonds to H, ended with one Si–H bond open, 0.19 eV lower in r²SCAN+rVV10. So any barriers are those of a metastable adatom (though in rev-vdW-DF2 the search's site stays the lower), and the barrier to that reaction wasn't calculated. Any adsorption energy in this series is that of the opened structure in r²SCAN+rVV10 and PBEsol, and otherwise the site's.", "r²SCAN+rVV10": 0.003, "rev-vdW-DF2": 0.001, "PBEsol": 0.004, "HSE06": 0.003}, {"member": "Ga", "note": "Its own record lists a doubt, and the adatom is only metastable on the surface. The search's lowest site opens no bond of the surface's caps. A separate start, with the atom inside one of the surface's bonds to H, ended with one Si–H bond open, 0.25 eV lower in r²SCAN+rVV10. So any barriers are those of a metastable adatom (though in rev-vdW-DF2 the search's site stays the lower), and the barrier to that reaction wasn't calculated. Any adsorption energy in this series is that of the opened structure in r²SCAN+rVV10 and PBEsol, and otherwise the site's.", "r²SCAN+rVV10": 0.033, "rev-vdW-DF2": 0.03, "PBEsol": 0.057, "HSE06": 0.013}, {"member": "Pd", "note": "Its own record lists a doubt. Its lowest site leaves the surface's caps whole. One or two starts with the atom inside the surface's bonds to H gave no converged structure with such a bond open, which doesn't rule out a lower one.", "r²SCAN+rVV10": 0.195, "rev-vdW-DF2": 0.193, "PBEsol": 0.121, "HSE06": 0.181}, {"member": "Ag", "note": "Its own record lists a doubt. The search's lowest site opens no bond of the surface's caps. A separate start, with the atom inside one of the surface's bonds to H, ended with one Si–H bond open, 0.42 eV higher in r²SCAN+rVV10. That is only a local minimum, and other such structures, which can be far lower, weren't sought.", "r²SCAN+rVV10": 0.019, "rev-vdW-DF2": 0.002, "PBEsol": 0.045}, {"member": "In", "note": "Its own record lists a doubt. The search's lowest site opens no bond of the surface's caps. A separate start, with the atom inside one of the surface's bonds to H, ended with one Si–H bond open, 0.16 eV higher in r²SCAN+rVV10. That is only a local minimum, and other such structures, which can be far lower, weren't sought.", "r²SCAN+rVV10": 0.025, "rev-vdW-DF2": 0.018, "PBEsol": 0.021, "HSE06": 0.008}, {"member": "Sn", "note": "Its own record lists a doubt, and the adatom is only metastable on the surface. The search's lowest site opens no bond of the surface's caps. A separate start, with the atom inside one of the surface's bonds to H, ended with one Si–H bond open, 0.61 eV lower in r²SCAN+rVV10. So any barriers are those of a metastable adatom, and the barrier to that reaction wasn't calculated. Any adsorption energy in this series is that of the opened structure.", "r²SCAN+rVV10": 0.155, "rev-vdW-DF2": 0.119, "PBEsol": 0.109, "HSE06": 0.124}, {"member": "Sb", "note": "Its own record lists a doubt. Its lowest site has opened a bond of the surface's caps.", "r²SCAN+rVV10": 1.684, "PBEsol": 1.877, "HSE06": 1.674}, {"member": "Pt", "note": "Its own record lists a doubt. Its lowest site has opened a bond of the surface's caps.", "r²SCAN+rVV10": 0.267, "rev-vdW-DF2": 0.255, "PBEsol": 0.32, "HSE06": 0.272}], "agreement": {"margin": 0.02, "all methods": {"on_each_member's_sign": {"agree": 10, "disagree": 0, "too_close_to_tell": 8}, "on_each_pair's_order": {"agree": 107, "disagree": 6, "too_close_to_tell": 40}}, "PBEsol against r²SCAN+rVV10": {"on_each_member's_sign": {"agree": 15, "disagree": 0, "too_close_to_tell": 3}, "on_each_pair's_order": {"agree": 116, "disagree": 6, "too_close_to_tell": 31}, "mean_difference": 0.0481, "mean_absolute_difference_as_percent_of_the_mean_size": 32.1, "mean_absolute_difference_in_changes_between_members_as_percent_of_their_mean_size": 32.2}, "rev-vdW-DF2 against r²SCAN+rVV10": {"on_each_member's_sign": {"agree": 13, "disagree": 0, "too_close_to_tell": 4}, "on_each_pair's_order": {"agree": 106, "disagree": 0, "too_close_to_tell": 30}, "mean_difference": -0.0206, "mean_absolute_difference_as_percent_of_the_mean_size": 10.9, "mean_absolute_difference_in_changes_between_members_as_percent_of_their_mean_size": 11.9}, "HSE06 against r²SCAN+rVV10": {"on_each_member's_sign": {"agree": 9, "disagree": 0, "too_close_to_tell": 7}, "on_each_pair's_order": {"agree": 97, "disagree": 0, "too_close_to_tell": 23}, "mean_difference": -0.0326, "mean_absolute_difference_as_percent_of_the_mean_size": 9.3, "mean_absolute_difference_in_changes_between_members_as_percent_of_their_mean_size": 8.6}}}, {"quantity": "adsorption energy, in eV", "methods_and_checks": ["Plane-wave PAW in the DFT code. Sites and paths were searched on a learned potential that was corrected to each member's first method, and were converged in every semilocal one, while any hybrid's values are single points. An adsorption energy is from the clean slab and the free atom, and is negative where the atom binds. Against 26 measured adsorption energies of metal atoms, nearly all on metals, r²SCAN+rVV10's median error is 26% (0.53 eV; always guessing the measured median gives 15%), and it binds too strongly in 21. That misses our mark of 10%."], "members": [{"member": "Na", "note": "Its own record lists a doubt. Its lowest site leaves the surface's caps whole. One or two starts with the atom inside the surface's bonds to H gave no converged structure with such a bond open, which doesn't rule out a lower one.", "r²SCAN+rVV10": -0.244, "rev-vdW-DF2": -0.253, "PBEsol": -0.394, "HSE06+D3(BJ)": -0.294}, {"member": "Mg", "note": "Its own record lists a doubt, and the adatom is only metastable on the surface. The search's lowest site opens no bond of the surface's caps. A separate start, with the atom inside one of the surface's bonds to H, ended with one Si–H bond open, 0.16 eV lower in r²SCAN+rVV10. So any barriers are those of a metastable adatom (though in rev-vdW-DF2 the search's site stays the lower), and the barrier to that reaction wasn't calculated. Any adsorption energy in this series is that of the opened structure in r²SCAN+rVV10 and PBEsol, and otherwise the site's.", "r²SCAN+rVV10": -0.265, "rev-vdW-DF2": -0.125, "PBEsol": -0.204}, {"member": "Al", "note": "Its own record lists a doubt, and the adatom is only metastable on the surface. The search's lowest site opens no bond of the surface's caps. A separate start, with the atom inside one of the surface's bonds to H, ended with one Si–H bond open, 0.71 eV lower in r²SCAN+rVV10. So any barriers are those of a metastable adatom, and the barrier to that reaction wasn't calculated. Any adsorption energy in this series is that of the opened structure.", "r²SCAN+rVV10": -1.015, "rev-vdW-DF2": -0.868, "PBEsol": -1.001}, {"member": "Si", "note": "Its own record lists a doubt, and the adatom is only metastable on the surface. A rearranged structure has an adsorption energy of -2.92 eV in r²SCAN+rVV10. Its lowest site has opened a bond of the surface's caps.", "r²SCAN+rVV10": -1.885, "rev-vdW-DF2": -1.959, "PBEsol": -2.103, "HSE06+D3(BJ)": -2.098}, {"member": "Ti", "note": "Its own record lists a doubt. Its lowest site has opened a bond of the surface's caps.", "r²SCAN+rVV10": -2.044, "rev-vdW-DF2": -2.316, "PBEsol": -2.74, "HSE06+D3(BJ)": -2.22}, {"member": "V", "note": "Its own record lists a doubt, and the adatom is only metastable on the surface. The search's lowest site opens no bond of the surface's caps. A separate start, with the atom inside one of the surface's bonds to H, ended with one Si–H bond open, 0.45 eV lower in r²SCAN+rVV10. So any barriers are those of a metastable adatom, and the barrier to that reaction wasn't calculated. Any adsorption energy in this series is that of the opened structure.", "r²SCAN+rVV10": -1.516, "rev-vdW-DF2": -1.636, "PBEsol": -2.102}, {"member": "Cr", "note": "Its own record lists a doubt, and the adatom is only metastable on the surface. The search's lowest site opens no bond of the surface's caps. A separate start, with the atom inside one of the surface's bonds to H, ended with one Si–H bond open, 0.12 eV lower in r²SCAN+rVV10. So any barriers are those of a metastable adatom, and the barrier to that reaction wasn't calculated. Any adsorption energy in this series is that of the opened structure.", "r²SCAN+rVV10": -0.5, "rev-vdW-DF2": -0.687, "PBEsol": -0.979}, {"member": "Mn", "note": "Its own record lists a doubt. Its lowest site has opened a bond of the surface's caps.", "r²SCAN+rVV10": -0.898, "rev-vdW-DF2": -0.758, "PBEsol": -1.568, "HSE06+D3(BJ)": -0.814}, {"member": "Fe", "note": "Its own record lists a doubt. The search's lowest site opens no bond of the surface's caps. A separate start, with the atom inside one of the surface's bonds to H, gives no value, as it stuck in a high minimum in r²SCAN+rVV10, from which rev-vdW-DF2 relaxed on to a lower structure or spin.", "r²SCAN+rVV10": -1.836, "rev-vdW-DF2": -2.072, "PBEsol": -2.998, "HSE06+D3(BJ)": -0.972}, {"member": "Co", "note": "Its own record lists a doubt. The search's lowest site opens no bond of the surface's caps. A separate start, with the atom inside one of the surface's bonds to H, ended with one Si–H bond open, 0.89 eV higher in r²SCAN+rVV10. That is only a local minimum, and other such structures, which can be far lower, weren't sought.", "r²SCAN+rVV10": -2.375, "rev-vdW-DF2": -2.66, "PBEsol": -3.664, "HSE06+D3(BJ)": -1.581}, {"member": "Ni", "note": "Its own record lists a doubt. The search's lowest site opens no bond of the surface's caps. A separate start, with the atom inside one of the surface's bonds to H, ended with one Si–H bond open, 1.57 eV higher in r²SCAN+rVV10. That is only a local minimum, and other such structures, which can be far lower, weren't sought.", "r²SCAN+rVV10": -2.872, "rev-vdW-DF2": -3.033, "PBEsol": -3.981, "HSE06+D3(BJ)": -2.191}, {"member": "Cu", "note": "Its own record lists a doubt, and the adatom is only metastable on the surface. The search's lowest site opens no bond of the surface's caps. A separate start, with the atom inside one of the surface's bonds to H, ended with one Si–H bond open, 0.08 eV lower in r²SCAN+rVV10. So any barriers are those of a metastable adatom (though in PBEsol the search's site stays the lower), and the barrier to that reaction wasn't calculated. Any adsorption energy in this series is that of the opened structure in r²SCAN+rVV10 and rev-vdW-DF2, and otherwise the site's.", "r²SCAN+rVV10": -0.824, "rev-vdW-DF2": -0.587, "PBEsol": -1.191}, {"member": "Zn", "note": "Its own record lists a doubt, and the adatom is only metastable on the surface. The search's lowest site opens no bond of the surface's caps. A separate start, with the atom inside one of the surface's bonds to H, ended with one Si–H bond open, 0.19 eV lower in r²SCAN+rVV10. So any barriers are those of a metastable adatom (though in rev-vdW-DF2 the search's site stays the lower), and the barrier to that reaction wasn't calculated. Any adsorption energy in this series is that of the opened structure in r²SCAN+rVV10 and PBEsol, and otherwise the site's.", "r²SCAN+rVV10": -0.281, "rev-vdW-DF2": -0.098, "PBEsol": -0.206}, {"member": "Ga", "note": "Its own record lists a doubt, and the adatom is only metastable on the surface. The search's lowest site opens no bond of the surface's caps. A separate start, with the atom inside one of the surface's bonds to H, ended with one Si–H bond open, 0.25 eV lower in r²SCAN+rVV10. So any barriers are those of a metastable adatom (though in rev-vdW-DF2 the search's site stays the lower), and the barrier to that reaction wasn't calculated. Any adsorption energy in this series is that of the opened structure in r²SCAN+rVV10 and PBEsol, and otherwise the site's.", "r²SCAN+rVV10": -0.584, "rev-vdW-DF2": -0.404, "PBEsol": -0.588}, {"member": "Ge", "note": "Its own record lists a doubt, and the adatom is only metastable on the surface. Its lowest site has opened a bond of the surface's caps.", "r²SCAN+rVV10": -1.54, "rev-vdW-DF2": -1.604, "PBEsol": -1.816, "HSE06+D3(BJ)": -1.738}, {"member": "Zr", "note": "Its own record lists a doubt. Its lowest site has opened a bond of the surface's caps.", "r²SCAN+rVV10": -2.655, "rev-vdW-DF2": -2.9, "PBEsol": -3.394, "HSE06+D3(BJ)": -3.142}, {"member": "Mo", "note": "Its own record lists a doubt, and the adatom is only metastable on the surface. Its lowest site has opened a bond of the surface's caps.", "r²SCAN+rVV10": -1.294, "rev-vdW-DF2": -2.081, "PBEsol": -2.613, "HSE06+D3(BJ)": -1.52}, {"member": "Ru", "note": "Its own record lists a doubt, and the adatom is only metastable on the surface. A rearranged structure has an adsorption energy of -3.64 eV in r²SCAN+rVV10. The search's lowest site opens no bond of the surface's caps. A separate start, with the atom inside one of the surface's bonds to H, ended with one Si–H bond open, 0.19 eV higher in r²SCAN+rVV10. That is only a local minimum, and the search itself converged a lower one with such a bond open, 0.57 eV under its lowest site.", "r²SCAN+rVV10": -3.074, "PBEsol": -4.18, "HSE06+D3(BJ)": -2.938}, {"member": "Pd", "note": "Its own record lists a doubt. Its lowest site leaves the surface's caps whole. One or two starts with the atom inside the surface's bonds to H gave no converged structure with such a bond open, which doesn't rule out a lower one.", "r²SCAN+rVV10": -2.728, "rev-vdW-DF2": -2.44, "PBEsol": -3.042, "HSE06+D3(BJ)": -2.43}, {"member": "Ag", "note": "Its own record lists a doubt. The search's lowest site opens no bond of the surface's caps. A separate start, with the atom inside one of the surface's bonds to H, ended with one Si–H bond open, 0.42 eV higher in r²SCAN+rVV10. That is only a local minimum, and other such structures, which can be far lower, weren't sought.", "r²SCAN+rVV10": -0.379, "rev-vdW-DF2": -0.254, "PBEsol": -0.406, "HSE06+D3(BJ)": -0.373}, {"member": "In", "note": "Its own record lists a doubt. The search's lowest site opens no bond of the surface's caps. A separate start, with the atom inside one of the surface's bonds to H, ended with one Si–H bond open, 0.16 eV higher in r²SCAN+rVV10. That is only a local minimum, and other such structures, which can be far lower, weren't sought.", "r²SCAN+rVV10": -0.355, "rev-vdW-DF2": -0.413, "PBEsol": -0.491, "HSE06+D3(BJ)": -0.572}, {"member": "Sn", "note": "Its own record lists a doubt, and the adatom is only metastable on the surface. The search's lowest site opens no bond of the surface's caps. A separate start, with the atom inside one of the surface's bonds to H, ended with one Si–H bond open, 0.61 eV lower in r²SCAN+rVV10. So any barriers are those of a metastable adatom, and the barrier to that reaction wasn't calculated. Any adsorption energy in this series is that of the opened structure.", "r²SCAN+rVV10": -1.129, "rev-vdW-DF2": -1.222, "PBEsol": -1.336}, {"member": "Sb", "note": "Its own record lists a doubt. Its lowest site has opened a bond of the surface's caps.", "r²SCAN+rVV10": -1.127, "rev-vdW-DF2": -1.236, "PBEsol": -1.357, "HSE06+D3(BJ)": -1.375}, {"member": "Hf", "note": "Its own record lists a doubt, and the adatom is only metastable on the surface. A rearranged structure has an adsorption energy of -3.21 eV in r²SCAN+rVV10. Its lowest site has opened a bond of the surface's caps.", "r²SCAN+rVV10": -2.778, "rev-vdW-DF2": -2.548, "PBEsol": -3.203, "HSE06+D3(BJ)": -2.906}, {"member": "Ta", "note": "Its own record lists a doubt, and the adatom is only metastable on the surface. A rearranged structure has an adsorption energy of -3.76 eV in r²SCAN+rVV10. Its lowest site has opened a bond of the surface's caps.", "r²SCAN+rVV10": -3.404, "rev-vdW-DF2": -3.368, "HSE06+D3(BJ)": -3.564}, {"member": "W", "note": "Its own record lists a doubt. Its lowest site has opened a bond of the surface's caps.", "r²SCAN+rVV10": -2.856, "PBEsol": -4.16, "HSE06+D3(BJ)": -3.056}, {"member": "Ir", "note": "Its own record lists a doubt, and the adatom is only metastable on the surface. A rearranged structure has an adsorption energy of -4.75 eV in r²SCAN+rVV10. Its lowest site has opened a bond of the surface's caps.", "r²SCAN+rVV10": -4.221, "rev-vdW-DF2": -4.365, "PBEsol": -5.223, "HSE06+D3(BJ)": -4.144}, {"member": "Pt", "note": "Its own record lists a doubt. Its lowest site has opened a bond of the surface's caps.", "r²SCAN+rVV10": -4.277, "rev-vdW-DF2": -4.201, "PBEsol": -4.767, "HSE06+D3(BJ)": -4.083}, {"member": "Au", "note": "Its own record lists a doubt. Its lowest site has opened a bond of the surface's caps.", "r²SCAN+rVV10": -1.278, "rev-vdW-DF2": -1.039, "PBEsol": -1.303, "HSE06+D3(BJ)": -1.006}, {"member": "Bi", "note": "Its own record lists a doubt. Its lowest site has opened a bond of the surface's caps.", "r²SCAN+rVV10": -0.718, "rev-vdW-DF2": -0.938, "PBEsol": -1.027, "HSE06+D3(BJ)": -1.043}], "agreement": {"margin": 0.02, "all methods": {"on_each_member's_sign": {"agree": 30, "disagree": 0}, "on_each_pair's_order": {"agree": 385, "disagree": 43, "too_close_to_tell": 7}}, "PBEsol against r²SCAN+rVV10": {"on_each_member's_sign": {"agree": 29, "disagree": 0}, "on_each_pair's_order": {"agree": 375, "disagree": 24, "too_close_to_tell": 7}, "mean_difference": -0.5, "mean_absolute_difference_as_percent_of_the_mean_size": 31.1, "mean_absolute_difference_in_changes_between_members_as_percent_of_their_mean_size": 39.3}, "rev-vdW-DF2 against r²SCAN+rVV10": {"on_each_member's_sign": {"agree": 28, "disagree": 0}, "on_each_pair's_order": {"agree": 352, "disagree": 20, "too_close_to_tell": 6}, "mean_difference": -0.0372, "mean_absolute_difference_as_percent_of_the_mean_size": 11.3, "mean_absolute_difference_in_changes_between_members_as_percent_of_their_mean_size": 19.0}, "HSE06+D3(BJ) against r²SCAN+rVV10": {"on_each_member's_sign": {"agree": 22, "disagree": 0}, "on_each_pair's_order": {"agree": 207, "disagree": 22, "too_close_to_tell": 2}, "mean_difference": 0.0354, "mean_absolute_difference_as_percent_of_the_mean_size": 13.5, "mean_absolute_difference_in_changes_between_members_as_percent_of_their_mean_size": 28.4}}}]}